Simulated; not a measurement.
{"formula": "C5H2AgN5", "space_group": "Pna2_1", "property": "Bader charges", "method": {"name": "r²SCAN+rVV10, with Bader's analysis of the density", "program": "our DFT code", "known_error": "In our tests on over 100 crystals, our DFT code's and VASP's mean charges of an element differed by 0.01 e in the median, and by about 0.3 e at most, in perchlorates, where our DFT code's match a calculation with all the electrons."}, "notes": ["Sites are numbered by element in the order of the structure's list, and are given only where an element's atoms differ by 0.05 e or more.", "A Bader charge is not an oxidation state: in a salt it's usually smaller, and in an alloy it also counts how the atoms share the space.", "Our own script averages the atoms' charges, and gives any maximum of the density on a bond between two like atoms of a non-metal or metalloid to those atoms.", "The remaining notes are on the crystal's structure and ground state.", "The gap in r²SCAN+rVV10 is typically 20 to 30% too narrow, by our tests."], "values": {"mean_charges_e": {"Ag": 0.65, "C": 0.94, "N": -1.26, "H": 0.47}, "charges_of_unlike_sites_e": {"C1": 0.93, "C2": 0.96, "C3": 0.62, "C4": 0.59, "C5": 1.59, "N1": -1.27, "N2": -1.31, "N3": -1.21, "N4": -1.22, "N5": -1.28}, "mean_basin_volumes_Å3": {"Ag": 20.8, "C": 7.6, "N": 15.4, "H": 3.0}}, "structure": {"cell": {"a": 7.318, "b": 14.762, "c": 5.26}, "sites": [["Ag", "4a", 0.0394, 0.1926, 0], ["C", "4a", 0.1215, 0.4043, 0.1361], ["C", "4a", 0.1453, 0.966, 0.097], ["C", "4a", 0.1934, 0.8772, 0.0333], ["C", "4a", 0.2049, 0.351, 0.3228], ["C", "4a", 0.2171, 0.7319, 0.0305], ["N", "4a", 0.0502, 0.4462, 0.9784], ["N", "4a", 0.109, 0.041, 0.1383], ["N", "4a", 0.1446, 0.801, 0.1664], ["N", "4a", 0.1906, 0.2584, 0.3209], ["N", "4a", 0.21, 0.644, 0.1045], ["H", "4a", 0.1061, 0.624, 0.2192], ["H", "4a", 0.2555, 0.0982, 0.4691]], "relaxed_in": "r²SCAN+rVV10", "starting_structure": "a measured one from the Crystallography Open Database"}, "ground_state": {"method": "r²SCAN+rVV10", "program": "our DFT code", "energy_above_hull_meV_per_atom": 279, "magnetic_order": "none"}, "run_times": {"this_property": ["Our DFT code, r²SCAN+rVV10 single point with Bader charges (52 atoms, 64 k-points): 49 s on 16 vCPUs (AMD EPYC)."]}}